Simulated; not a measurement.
{"formula": "IrTe6Br3", "space_group": "R-3c", "property": "point defect", "of": {"defect": "F on Br's site"}, "method": {"name": "DD-RSH-CAM supercell at one k-point, with the atoms held where r²SCAN+rVV10 left them after a search in PBEsol, and corrected for its size", "program": "VASP 6.6.1, with our DFT code for the band gap and the permittivities, and pydefect 0.10.1 for the correction"}, "notes": ["Charges from +2 to −2 were calculated, in a supercell of 60 atoms whose images lie 9.8 Å apart. There, at one mean-value k-point, away from Γ, VASP relaxed 15 defect structures with PBEsol, and then, with r²SCAN+rVV10, the best at each charge that the defect held. A relaxation stops, often at its first step in the second functional, once it is predicted to gain under 4 meV more in the first or 8 meV in the second, and that gain is counted. One that runs out of steps may have up to 50 meV left. The size correction (after Kumagai and Oba) uses a static permittivity of 13 to 44 by axis.", "An electron that might trap itself beside it wasn't sought. Only the nearest neighbours are listed, so longer bonds may be left out.", "The remaining notes are on the crystal's structure and ground state.", "In our tests on compounds of Rh, Ir, Pd, Pt or Au with oxygen or a halogen, the gap in r²SCAN+rVV10 was typically 30 to 50% narrower than HSE06's, which may itself be too wide.", "With spin–orbit coupling a gap in r²SCAN+rVV10 is usually too narrow, so it needn't be nearer the real one than the gap without."], "caution": "The crystal's structure or ground state is in some doubt; see the notes after the results.", "values": {"host_band_gap_eV": 1.73, "stable_charges": [0], "transition_levels": []}, "structure": {"cell": {"a": 14.773, "c": 9.832}, "sites": [["Ir", "6a", 0, 0, 0.25], ["Te", "36f", 0.0746, 0.1715, 0.0951], ["Br", "18e", 0.7296, 0, 0.25]], "relaxed_in": "r²SCAN+rVV10", "starting_structure": "a calculated one from the Materials Project"}, "ground_state": {"method": "r²SCAN+rVV10", "program": "our DFT code", "energy_above_hull_meV_per_atom": 0, "magnetic_order": "none"}, "notes_on_the_results": {"notes": ["VASP then ran DD-RSH-CAM on one of the defect's structures and on the perfect cell, with the atoms held. Those are the states that were stable in r²SCAN or might become so, and the hybrid hasn't tested any other charge. The valence-band top is the perfect cell's highest level, moved by r²SCAN's step from its k-point to the true top, and the gap of 1.7 eV is DD-RSH-CAM's by our DFT code. These values leave out spin–orbit coupling, which narrows the ground state's gap by 0.32 eV. DD-RSH-CAM's share of exact exchange falls from 100% at short range to 10% at long range, which is the inverse of the crystal's electronic permittivity, and is half way between at 0.4 Å. Where a band edge is made of d levels whose shell isn't full, DD-RSH-CAM's gap can be far too wide: by 1 to 3 eV in the monoxides from MnO to NiO (Liu et al., 2020, J. Phys.: Condens. Matter 32, 015502). In our tests it is 0.7 eV too wide in TiO₂, whose shell is empty, and in LiCoO₂, whose cobalt has no moment, it is 6.5 eV where HSE06 gives 4.2.", "The defect is neutral at every Fermi level, with no level found in the gap. No positive state was found to be stable in the gap. No negative state was found to be stable in the gap.", "Counting from the valence-band top, the study from r²SCAN+rVV10's energies, in HSE06's gap of 1.7 eV, has no level in the gap.", "At a charge of 0, it has 2 Te at 2.34 Å, where Br had 2 Te at 2.93 Å, and lies 0.7 Å off the site.", "The remaining notes are on the crystal's structure and ground state.", "The ground state's band edges weren't searched for again with spin–orbit coupling, so its gap with that may be too wide."], "on_the_method": {"known_error": "This sort of defect wasn't checked systematically, but donors' levels deeper than 0.1 eV were 0.4 eV from measured ones on average, and anion vacancies' 0.2 eV."}}, "run_times": {"this_property": ["Our DFT code, r²SCAN DFPT permittivity and Born charges with their ground state (20 atoms, 54 k-points, further k-points of its own for the field's response): 92 s on 16 vCPUs (AMD EPYC).", "Our DFT code, RPA@r²SCAN dielectric matrix at one q-point with its ground state (20 atoms, 1 k-point, 2,584 empty bands, 100 eV screening cutoff): 1.7 min on 16 vCPUs (AMD EPYC).", "Our DFT code, DD-RSH-CAM single point (20 atoms, 3×3×3 k-mesh): 4.8 min on 16 vCPUs (AMD EPYC).", "Our DFT code, DD-RSH-CAM's screened stand-in single point with band energies (20 atoms, 3×3×3 k-mesh, bands at 2 k-points): 4.6 min on 16 vCPUs (AMD EPYC).", "Our DFT code, r²SCAN single point, 2 runs (20 atoms): 15 s (3×3×3 k-mesh) and 26 s (4×4×4 k-mesh) on 4 vCPUs (AMD EPYC).", "Our DFT code, r²SCAN single point with band energies, 2 runs (20 atoms, 3×3×3 k-mesh): 13 s (bands at 21 k-points) and 18 s (bands at 37 k-points) on 16 vCPUs (AMD EPYC).", "Our DFT code, r²SCAN single point with band energies (20 atoms, 28 k-points, bands at 4 k-points): 24 s on 4 vCPUs (AMD EPYC).", "Our DFT code, HSE06 single point with band energies (20 atoms, 3×3×3 k-mesh, bands at 2 k-points): 3.2 min on 16 vCPUs (AMD EPYC).", "Our DFT code, r²SCAN DFPT Γ-point phonons, permittivity and Born charges with their ground state (20 atoms, 54 k-points, further k-points of its own for the field's response): 4.2 min on 16 vCPUs (AMD EPYC).", "Our DFT code, r²SCAN DFPT Γ-point phonons with their ground state (20 atoms, 175 k-points): 4.8 min on 16 vCPUs (AMD EPYC).", "pydefect, finite-size charge corrections, 15 runs: 2 to 7 s each on 4 vCPUs (AMD EPYC), summing to 49 s.", "Its runs, timed or not, include those on the perfect crystal, and the semilocal search for the defect's structures."]}}